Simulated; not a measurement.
{"case": "Pt in place of Ti at the interface of C49-TiSi₂(010) on Si(001)", "method": "The results below are calculated by density functional theory, and not measured. Each follows the name of its functional. The learned potential PET-MAD relaxed 182 starting structures. From its lowest and undistorted sites, r²SCAN in our DFT code (PAW, 500 eV, Gaussian smearing of 0.1 eV) relaxed 22 to 0.02 eV/Å on a shifted 3×3 k-mesh, and gave the listed sites' values on 6×6. The slab has a dipole correction. Its two ends are held, at the distance that PET-MAD's relaxation or else the clean cell gave, unless r²SCAN's stress across it was over 0.3 GPa and so reset that. HSE06, also in our DFT code, ran on the whole cell at r²SCAN's structures. Its value is its difference from r²SCAN on 4×4, added to r²SCAN's. Taking that on 3×3 instead moves the energies and shifts that are given by up to 0.04 eV. For 3 of HSE06's sites our DFT code warned that a state with a gap or unpaired electrons might lie lower, which wasn't pursued. Band edges are the bulk crystal's in the same functional, placed in the cell by the potential at its atoms. For the lower density, only each region's lowest site, and any undistorted rival of a distorted one, were relaxed again by r²SCAN in a wider cell, with spin where they had it and values on 3×3. The meshes leave a change of under about 0.03 eV between the densities unresolved. A site has spin only where a moment is given. Nothing has spin–orbit coupling.", "check_against_measurements": "This method failed its check against measurements: r²SCAN missed 14 segregation and partition energies at silicides and germanides by 0.46 eV (root mean square), against 0.28 eV for guessing zero, though nearly all of those rest on one study each and about half weren't at equilibrium. Its shifts at the lowest site missed 22 measured changes in the effective barrier, mostly at unknown densities of dopant, by 0.26 eV, against 0.29 eV for guessing no change, and had the right sign for only 11 of the 15 that were 0.1 eV or more. No measurement tested the segregation energy from the semiconductor's interior, which site is lowest, the barriers themselves, or any value in HSE06 or at the lower density.", "numerical_checks": "In 24 cases at contacts, r²SCAN single points in VASP came within 0.08 eV of our DFT code's for one segregation energy each and any shift, and a finer k-mesh moved those by up to 0.04 eV. A longer search found no lower site for that energy but for a form of Se in Si that only a dense sheet can take. A slab thinner by a fifth moved four dopants' energies at one contact by up to 0.07 eV from the semiconductor's interior and 0.13 eV from the metal's.", "limits": "This is one ordered interface at 0 K, with one dopant atom in each cell. It has no steps, dislocations, vacancies, clusters or second phases, which can dominate a real sample, and nothing tests whether so much of the dopant would dissolve.", "interface": "Calculated figures here are r²SCAN's, unless another method is named. C49-TiSi₂ (space group Cmcm, with a = 3.53, b = 13.52 and c = 3.57 Å before straining) is laid with its (010) face on Si(001), and its [0 0 1] direction along the semiconductor's [1 3 0]. The semiconductor has r²SCAN's own lattice, and the contact is strained to fit it, by −3.4% along that direction and −2.4% across it. That leaves it under a mean compression of 8.3 GPa, which a relaxed film lacks. That stress raises a dopant's energy inside the contact by about 0.26 eV for each 5 Å³ that it adds, and does the opposite for one that shrinks the crystal. This orientation was picked because it fits a small cell, and needn't be the one in which a real film grows. The Si ends in a plane of 4 Si, with 1 bond between those atoms. The next plane has 5 Si, and the one over it 5 Ti. The bonds from the semiconductor to the contact, up to 1.2 times the sum of the covalent radii, are 6 Si–Si of 2.36 to 2.56 Å and 4 Si–Ti of 2.67 to 2.79 Å. The slab has 29 Å of the semiconductor under 17 Å of the contact. The contact's far face is held on the strained crystal's sites, and is bare. Hydrogen closes every bond of the semiconductor's far face. The learned potential PET-MAD searched over where each crystal ends and how the two lie, with single atoms of Ti and Si added or removed, and r²SCAN relaxed 10 of its lowest structures. The lowest of those was taken. Short anneals with that potential then found no lower arrangement of the same atoms, and in r²SCAN another is only 0.10 eV higher. The search may have missed a lower structure, and kept only abrupt ones, so any mixing or further reaction of the two crystals is left out. The structure wasn't compared with a measured one.", "definitions": "The segregation energy is that of the cell with Pt on the lowest site found at the interface, less that with it on the lowest found in one side's interior, both in place of Ti. It is negative where the dopant prefers the interface, which reaches from about 2.9 Å under the boundary to 4.7 Å over it. The boundary is the height at which Si, below, meets C49-TiSi₂. The energies in sites count from that lowest site at the interface. Every cell is neutral and has one dopant, so in an interior too the dopants form a sheet. Its carriers can pass to the other side, 1 to 2 nm away, so that reference isn't a bulk crystal's at a set Fermi level. The shift is the doped cell's barrier for electrons less the clean cell's, from the electrostatic potential at the deep atoms of each side, so that it includes any band bending in the first 1 to 2 nm. The barrier for holes changes by as much the other way. A barrier lies between the Fermi level and a band edge of bulk Si, and is negative where the Fermi level is in that band. Pt was also tried in place of Si or as an interstitial, with DFT only where the potential put that near the lowest. Sites that replace different atoms are compared at the chemical potentials that the crystals Si and TiSi₂ set.", "warnings": ["Some of these results are doubtful; see the notes after them."], "dopant_density_in_1e14_per_cm2": 1.69, "segregation_energy_eV": {"from the interior of C49-TiSi₂": {"r2SCAN": -2.68, "HSE06": -2.54}}, "electron_barrier_shift_eV": {"r2SCAN": 0.15, "HSE06": 0.19}, "lowest_site_at_the_interface": {"relaxed_in": "r2SCAN", "place": "the interface", "sort": "in place of Ti", "height_over_the_boundary_A": 1.5, "neighbours": "6 Si at 2.40 to 3.29 Å and 3 Ti at 2.82 to 3.31 Å", "replaces_atom": 121, "moved_off_that_site_A": 1.4, "largest_move_of_another_atom_A": 1.2}, "barriers_eV": {"r2SCAN": {"clean": {"for electrons": 0.4, "for holes": 0.38}, "doped": {"for electrons": 0.55, "for holes": 0.23}}, "HSE06": {"clean": {"for electrons": 0.53, "for holes": 0.62}, "doped": {"for electrons": 0.72, "for holes": 0.43}}}, "at_a_lower_density_in_r2SCAN": {"dopant_density_in_1e14_per_cm2": 0.84, "segregation_energy_eV": {"from the interior of C49-TiSi₂": -2.57}, "electron_barrier_shift_eV": 0.13, "neighbours_at_the_interface": "7 Si at 2.40 to 3.32 Å and 3 Ti at 2.75 to 3.34 Å"}, "over_all_sorts_of_site_in_r2SCAN": {"lowest_sort": {"at the interface": "in place of Si", "inside Si": "in place of Si", "inside C49-TiSi₂": "in place of Si"}, "segregation_energy_eV": {"from the interior of Si": -2.01, "from the interior of C49-TiSi₂": -1.39}, "electron_barrier_shift_eV": 0.37}, "sites": [{"relaxed_in": "r2SCAN", "place": "the interior of Si", "sort": "in place of Si", "height_over_the_boundary_A": -15.8, "neighbours": "4 Si at 2.35 Å", "replaces_atom": 43, "moment_muB": {"r2SCAN": 0.5}, "counts_as_the_interface": false, "energy_eV": {"r2SCAN": 1.6}}, {"relaxed_in": "r2SCAN", "place": "the first atomic layer of Si", "sort": "in place of Si", "height_over_the_boundary_A": -0.7, "neighbours": "5 Si at 2.33 to 2.44 Å and 2 Ti at 2.78 to 3.13 Å", "replaces_atom": 87, "moved_off_that_site_A": 0.4, "counts_as_the_interface": true, "energy_eV": {"r2SCAN": -0.41, "HSE06": -0.48}, "electron_barrier_shift_eV": {"r2SCAN": 0.37, "HSE06": 0.58}}, {"relaxed_in": "r2SCAN", "place": "the second atomic layer of C49-TiSi₂", "sort": "in place of Ti", "height_over_the_boundary_A": 1.3, "neighbours": "7 Si at 2.43 to 2.61 Å and 2 Ti at 3.00 to 3.01 Å", "replaces_atom": 106, "moved_off_that_site_A": 0.9, "largest_move_of_another_atom_A": 0.9, "counts_as_the_interface": true, "energy_eV": {"r2SCAN": 0.59}, "electron_barrier_shift_eV": {"r2SCAN": -0.03}}, {"relaxed_in": "r2SCAN", "place": "the interface", "sort": "in place of Ti", "height_over_the_boundary_A": 1.5, "neighbours": "6 Si at 2.40 to 3.29 Å and 3 Ti at 2.82 to 3.31 Å", "replaces_atom": 121, "moved_off_that_site_A": 1.4, "largest_move_of_another_atom_A": 1.2, "counts_as_the_interface": true, "energy_eV": {"r2SCAN": 0.0, "HSE06": 0.0}, "electron_barrier_shift_eV": {"r2SCAN": 0.15, "HSE06": 0.19}}, {"relaxed_in": "r2SCAN", "place": "the second atomic layer of C49-TiSi₂", "sort": "in place of Ti", "height_over_the_boundary_A": 1.9, "neighbours": "8 Si at 2.44 to 2.70 Å and 2 Ti at 3.14 to 3.38 Å", "replaces_atom": 101, "counts_as_the_interface": true, "energy_eV": {"r2SCAN": 0.44}, "electron_barrier_shift_eV": {"r2SCAN": 0.05}}, {"relaxed_in": "r2SCAN", "place": "the second atomic layer of C49-TiSi₂", "sort": "in place of Ti", "height_over_the_boundary_A": 2.0, "neighbours": "7 Si at 2.46 to 2.58 Å and 2 Ti at 3.10 to 3.47 Å", "replaces_atom": 101, "moved_off_that_site_A": 0.4, "largest_move_of_another_atom_A": 1.3, "counts_as_the_interface": true, "energy_eV": {"r2SCAN": 0.22}, "electron_barrier_shift_eV": {"r2SCAN": -0.04}}, {"relaxed_in": "r2SCAN", "place": "the interior of C49-TiSi₂", "sort": "in place of Ti", "height_over_the_boundary_A": 9.2, "neighbours": "8 Si at 2.39 to 2.69 Å", "replaces_atom": 129, "moved_off_that_site_A": 0.6, "counts_as_the_interface": false, "energy_eV": {"r2SCAN": 2.68, "HSE06": 2.54}}, {"relaxed_in": "r2SCAN", "place": "the interior of C49-TiSi₂", "sort": "in place of Si", "height_over_the_boundary_A": 10.5, "neighbours": "4 Si at 2.40 to 2.41 Å and 4 Ti at 2.72 to 2.77 Å", "replaces_atom": 148, "counts_as_the_interface": false, "energy_eV": {"r2SCAN": 0.98}}, {"relaxed_in": "r2SCAN", "place": "the interior of C49-TiSi₂", "sort": "in place of Si", "height_over_the_boundary_A": 10.6, "neighbours": "4 Si at 2.40 to 2.41 Å and 4 Ti at 2.73 to 2.76 Å", "replaces_atom": 139, "counts_as_the_interface": false, "energy_eV": {"r2SCAN": 0.99}}], "change_in_an_electrons_potential_energy": {"about": "In r²SCAN, with the dopant on that lowest site: the median over the other atoms in slices of 4 Å, against the deep atoms of Si.", "height_over_the_boundary_A": [-29, -26, -23, -19, -14, -10, -6, -2, 3, 7, 10, 14, 17], "eV": [0.0, 0.0, 0.0, 0.0, 0.0, 0.0, 0.0, 0.02, -0.28, -0.15, -0.16, -0.15, -0.15]}, "structures": {"about": "Cartesian positions in Å, both relaxed in r²SCAN. The doped one has the lowest site at the interface, and began from PET-MAD's relaxed structure. Atoms count from 1.", "cell": [[7.6993, 0.0, 0.0], [0.0, 7.6993, 0.0], [0.0, 0.0, 61.1547]], "boundary_z": 37.22, "held_atoms": [1, 2, 9, 10, 17, 18, 25, 26, 33, 34, 35, 36, 37, 38, 39, 40, 141, 143, 144, 149, 151, 152, 157, 159, 160, 165, 167, 168, 173, 175, 176], "clean": ["Si 3.557 3.854 7.873", "Si 3.905 5.779 9.159", "Si 5.825 1.930 10.520", "Si 5.788 3.855 11.880", "Si 0.014 0.005 13.240", "Si 0.016 1.930 14.601", "Si 1.941 5.780 15.962", "Si 1.941 0.005 17.323", "Si 3.558 0.004 7.873", "Si 3.905 1.929 9.159", "Si 5.825 5.779 10.520", "Si 5.788 0.005 11.880", "Si 0.014 3.855 13.240", "Si 0.016 5.780 14.601", "Si 1.941 1.930 15.962", "Si 1.941 3.856 17.323", "Si 7.406 3.855 7.877", "Si 0.056 5.780 9.162", "Si 1.976 1.930 10.520", "Si 1.939 3.855 11.880", "Si 3.864 0.005 13.241", "Si 3.866 1.930 14.602", "Si 5.791 5.780 15.963", "Si 5.791 0.006 17.325", "Si 7.405 0.005 7.877", "Si 0.055 1.930 9.162", "Si 1.977 5.780 10.520", "Si 1.939 0.005 11.880", "Si 3.864 3.855 13.241", "Si 3.866 5.780 14.602", "Si 5.791 1.930 15.963", "Si 5.791 3.855 17.325", "H 2.084 3.853 7.670", "H 4.124 3.854 6.500", "H 2.085 0.004 7.669", "H 4.125 0.004 6.500", "H 0.270 3.855 6.503", "H 5.932 3.857 7.678", "H 5.931 0.006 7.679", "H 0.269 0.005 6.503", "Si 3.865 3.856 18.685", "Si 3.865 5.781 20.047", "Si 5.790 1.931 21.404", "Si 5.790 3.855 22.765", "Si 0.012 0.007 24.131", "Si 0.013 1.932 25.493", "Si 1.941 5.781 26.832", "Si 1.935 7.697 28.195", "Si 3.852 3.857 29.578", "Si 3.865 0.006 18.685", "Si 3.864 1.931 20.046", "Si 5.791 5.781 21.406", "Si 5.791 0.008 22.765", "Si 0.011 3.855 24.130", "Si 0.007 5.780 25.491", "Si 1.941 1.932 26.847", "Si 1.947 3.865 28.195", "Si 3.840 0.003 29.572", "Si 0.017 3.856 18.685", "Si 0.017 5.780 20.047", "Si 1.941 1.931 21.411", "Si 1.941 3.857 22.774", "Si 3.871 0.007 24.130", "Si 3.869 1.931 25.493", "Si 5.791 5.781 26.871", "Si 5.788 0.012 28.233", "Si 0.042 3.861 29.572", "Si 0.017 0.006 18.685", "Si 0.018 1.931 20.046", "Si 1.941 5.781 21.410", "Si 1.941 0.006 22.774", "Si 3.869 3.856 24.131", "Si 3.875 5.782 25.491", "Si 5.791 1.931 26.862", "Si 5.794 3.851 28.233", "Si 0.031 0.006 29.578", "Si 3.858 5.783 30.941", "Si 5.791 1.932 32.186", "Si 5.746 3.801 33.576", "Si 7.690 7.697 35.047", "Si 0.005 1.911 36.420", "Si 3.450 6.584 38.231", "Si 3.818 1.926 30.931", "Si 5.791 5.782 32.290", "Si 5.836 0.063 33.577", "Si 7.598 3.819 35.003", "Si 7.041 5.776 36.259", "Si 1.941 1.935 37.767", "Si 0.025 5.780 30.941", "Si 1.941 1.932 32.390", "Si 1.907 3.900 33.739", "Si 3.984 0.047 35.004", "Si 3.878 1.955 36.421", "Si 6.501 0.504 38.177", "Si 0.065 1.937 30.931", "Si 1.941 5.782 32.319", "Si 1.975 7.664 33.739", "Si 3.892 3.867 35.048", "Si 4.540 5.789 36.260", "Si 5.080 3.367 38.178", "Ti 1.166 7.320 38.961", "Ti 6.557 0.385 42.940", "Si 1.170 7.319 43.556", "Si 7.329 6.559 40.881", "Si 0.401 1.165 40.927", "Ti 4.208 1.212 38.957", "Ti 1.941 1.936 42.971", "Si 4.256 1.167 43.559", "Si 2.696 0.401 40.921", "Si 3.481 2.706 40.927", "Ti 2.716 4.250 38.961", "Ti 0.389 5.016 42.934", "Si 2.711 4.252 43.556", "Si 1.185 3.470 40.921", "Si 1.941 5.785 40.912", "Ti 7.373 2.658 38.957", "Ti 5.024 3.486 42.940", "Si 7.325 2.704 43.559", "Si 5.790 1.936 40.916", "Si 6.557 4.242 40.883", "Ti 5.791 5.785 38.748", "Ti 3.493 6.555 42.934", "Si 5.790 5.785 43.573", "Si 4.252 5.012 40.881", "Si 5.024 7.328 40.883", "Si 0.433 4.986 38.231", "Ti 2.710 0.396 45.803", "Si 0.400 1.162 45.160", "Ti 5.790 1.936 45.805", "Si 3.481 2.709 45.160", "Ti 4.252 5.016 45.806", "Si 1.941 5.785 45.165", "Ti 1.171 3.476 45.803", "Si 6.561 4.243 45.169", "Ti 7.329 6.555 45.806", "Si 5.020 7.327 45.169", "Ti 0.401 1.166 49.816", "Si 2.710 0.396 50.507", "Si 1.171 7.326 47.814", "Si 1.941 1.936 47.817", "Ti 4.250 1.166 52.649", "Si 1.941 1.936 52.151", "Si 2.711 0.397 54.654", "Si 3.480 2.706 54.655", "Ti 3.481 2.706 49.816", "Si 5.790 1.936 50.507", "Si 4.251 1.166 47.815", "Si 5.020 3.476 47.819", "Ti 7.330 2.706 52.649", "Si 5.020 3.476 52.151", "Si 5.790 1.936 54.654", "Si 6.560 4.246 54.655", "Ti 1.941 5.786 49.816", "Si 4.250 5.016 50.507", "Si 2.710 4.246 47.814", "Si 3.480 6.557 47.819", "Ti 5.790 5.786 52.649", "Si 3.481 6.556 52.150", "Si 4.250 5.016 54.654", "Si 5.020 7.326 54.655", "Ti 6.560 4.246 49.818", "Si 1.171 3.476 50.507", "Si 7.330 2.706 47.815", "Si 0.401 5.015 47.819", "Ti 2.710 4.246 52.649", "Si 0.401 5.016 52.150", "Si 1.171 3.476 54.654", "Si 1.941 5.786 54.655", "Ti 5.021 7.326 49.818", "Si 7.330 6.556 50.507", "Si 5.790 5.786 47.816", "Si 6.561 0.396 47.819", "Ti 1.171 7.326 52.649", "Si 6.560 0.396 52.151", "Si 7.330 6.556 54.654", "Si 0.401 1.166 54.655"], "doped": ["Si 3.557 3.854 7.427", "Si 3.905 5.779 8.713", "Si 5.827 1.921 10.075", "Si 5.799 3.843 11.436", "Si 0.027 -0.013 12.798", "Si 0.036 1.909 14.160", "Si 1.963 5.751 15.522", "Si 1.969 -0.026 16.884", "Si 3.558 0.004 7.427", "Si 3.905 1.929 8.713", "Si 5.827 5.770 10.075", "Si 5.799 -0.006 11.436", "Si 0.027 3.836 12.797", "Si 0.036 5.759 14.160", "Si 1.963 1.902 15.522", "Si 1.969 3.825 16.884", "Si 7.406 3.855 7.431", "Si 0.056 5.780 8.716", "Si 1.978 1.921 10.075", "Si 1.950 3.843 11.436", "Si 3.877 -0.013 12.798", "Si 3.886 1.909 14.161", "Si 5.813 5.751 15.523", "Si 5.819 -0.026 16.886", "Si 7.405 0.005 7.431", "Si 0.055 1.930 8.715", "Si 1.979 5.771 10.075", "Si 1.950 -0.006 11.436", "Si 3.877 3.836 12.798", "Si 3.886 5.759 14.160", "Si 5.813 1.902 15.523", "Si 5.819 3.824 16.885", "H 2.084 3.853 7.223", "H 4.124 3.854 6.054", "H 2.085 0.004 7.223", "H 4.125 0.004 6.054", "H 0.270 3.855 6.057", "H 5.932 3.857 7.232", "H 5.931 0.006 7.233", "H 0.269 0.005 6.056", "Si 3.896 3.817 18.247", "Si 3.902 5.739 19.611", "Si 5.829 1.882 20.968", "Si 5.835 3.802 22.332", "Si 0.061 -0.051 23.698", "Si 0.069 1.871 25.063", "Si 1.996 5.713 26.402", "Si 1.999 7.623 27.772", "Si 3.920 3.783 29.152", "Si 3.895 -0.033 18.247", "Si 3.901 1.889 19.609", "Si 5.829 5.732 20.973", "Si 5.836 -0.042 22.332", "Si 0.061 3.795 23.696", "Si 0.063 5.718 25.056", "Si 1.997 1.864 26.426", "Si 2.006 3.800 27.774", "Si 3.916 -0.081 29.138", "Si 0.047 3.817 18.247", "Si 0.054 5.739 19.611", "Si 1.980 1.882 20.974", "Si 1.987 3.804 22.338", "Si 3.916 -0.050 23.697", "Si 3.921 1.869 25.065", "Si 5.848 5.712 26.432", "Si 5.857 -0.064 27.799", "Si 0.092 3.787 29.142", "Si 0.047 -0.033 18.248", "Si 0.054 1.890 19.609", "Si 1.980 5.732 20.975", "Si 1.986 -0.045 22.337", "Si 3.917 3.796 23.699", "Si 3.927 5.721 25.057", "Si 5.848 1.860 26.430", "Si 5.851 3.781 27.795", "Si 0.096 -0.079 29.157", "Si 3.943 5.706 30.522", "Si 5.860 1.846 31.763", "Si 5.840 3.697 33.175", "Si 7.774 7.607 34.647", "Si 0.183 1.895 35.980", "Si 4.043 6.276 38.020", "Si 3.896 1.840 30.491", "Si 5.861 5.706 31.907", "Si 5.889 0.008 33.196", "Si 7.747 3.762 34.535", "Si 7.093 5.640 35.791", "Si 1.971 1.951 37.610", "Si 0.084 5.692 30.530", "Si 2.016 1.838 31.932", "Si 2.049 3.783 33.297", "Si 3.971 -0.072 34.560", "Si 3.867 1.790 36.025", "Si 5.942 1.336 37.141", "Si 0.127 1.861 30.496", "Si 2.020 5.674 31.883", "Si 2.003 7.570 33.269", "Si 4.000 3.748 34.669", "Si 4.647 5.734 35.786", "Si 5.144 4.047 38.694", "Ti 1.379 7.310 38.868", "Ti 6.550 0.400 42.918", "Si 1.162 7.337 43.551", "Si 7.332 6.605 40.855", "Si 0.409 1.186 40.868", "Ti 4.161 1.438 38.914", "Ti 1.926 1.951 42.952", "Si 4.246 1.182 43.552", "Si 2.726 0.434 40.883", "Si 3.426 2.756 40.955", "Ti 2.569 4.268 38.938", "Ti 0.361 5.044 42.916", "Si 2.687 4.271 43.552", "Si 1.124 3.498 40.888", "Si 1.916 5.822 40.887", "Ti 7.299 2.675 38.918", "Ti 5.001 3.503 42.964", "Si 7.309 2.720 43.544", "Si 5.773 1.977 40.939", "Si 6.501 4.266 40.922", "Pt 6.265 7.238 38.693", "Ti 3.484 6.578 42.909", "Si 5.774 5.804 43.584", "Si 4.227 5.026 40.925", "Si 5.025 7.394 40.838", "Si -0.049 5.222 38.043", "Ti 2.696 0.409 45.798", "Si 0.385 1.180 45.150", "Ti 5.778 1.948 45.803", "Si 3.465 2.719 45.151", "Ti 4.239 5.027 45.798", "Si 1.925 5.800 45.168", "Ti 1.159 3.486 45.801", "Si 6.551 4.254 45.165", "Ti 7.315 6.567 45.799", "Si 5.004 7.343 45.172", "Ti 0.395 1.173 49.814", "Si 2.706 0.399 50.505", "Si 1.160 7.334 47.809", "Si 1.932 1.945 47.817", "Ti 4.250 1.166 52.649", "Si 1.939 1.938 52.149", "Si 2.711 0.397 54.654", "Si 3.480 2.706 54.655", "Ti 3.474 2.711 49.814", "Si 5.786 1.940 50.503", "Si 4.241 1.175 47.813", "Si 5.011 3.485 47.816", "Ti 7.330 2.706 52.649", "Si 5.019 3.477 52.148", "Si 5.790 1.936 54.654", "Si 6.560 4.246 54.655", "Ti 1.935 5.791 49.810", "Si 4.245 5.019 50.505", "Si 2.702 4.254 47.810", "Si 3.470 6.565 47.817", "Ti 5.790 5.786 52.649", "Si 3.479 6.557 52.149", "Si 4.250 5.016 54.654", "Si 5.020 7.326 54.655", "Ti 6.553 4.252 49.814", "Si 1.166 3.480 50.505", "Si 7.321 2.714 47.811", "Si 0.392 5.023 47.817", "Ti 2.710 4.246 52.649", "Si 0.399 5.018 52.148", "Si 1.171 3.476 54.654", "Si 1.941 5.786 54.655", "Ti 5.015 7.330 49.813", "Si 7.327 6.559 50.504", "Si 5.781 5.795 47.812", "Si 6.550 0.405 47.818", "Ti 1.171 7.326 52.649", "Si 6.559 0.398 52.147", "Si 7.330 6.556 54.654", "Si 0.401 1.166 54.655"]}, "notes_on_the_results": {"warnings": ["At the interface r²SCAN puts Pt 0.41 eV lower in place of Si, so the main values aren't those of its lowest site.", "On some of the other sites r²SCAN's Fermi level reaches a band edge, which limits their shifts.", "In r²SCAN the fit leaves C49-TiSi₂ under a mean pressure of 8.3 GPa, which can move a misfitting dopant's energy there by tenths of an eV from a relaxed film's.", "Inside C49-TiSi₂, r²SCAN puts Pt 1.70 eV lower in place of Si, so the main value from there isn't counted from its lowest site."]}, "run_times": ["r²SCAN relaxation in our DFT code, 33 runs (176 to 352 atoms): 179 to 815 s each on 16 vCPUs (AMD EPYC).", "search of the dopant's sites with the learned potential PET-MAD (176 atoms): 498 s on 16 vCPUs (Intel Xeon).", "r²SCAN single point in our DFT code, 21 runs (2 to 352 atoms): 3 to 783 s each on 16 vCPUs (AMD EPYC, Intel Xeon).", "run in our DFT code that needed a larger machine (176 atoms): 273 s on 16 vCPUs (AMD EPYC).", "r²SCAN relaxation in our DFT code (176 atoms): 473 s on 32 vCPUs (AMD EPYC).", "run in our DFT code that needed a larger machine (176 atoms): 1,679 s on 32 vCPUs (AMD EPYC).", "r²SCAN single point in our DFT code (176 atoms): 3,405 s on 60 vCPUs (Intel Xeon).", "HSE06 single point in our DFT code, 4 runs (176 atoms): 537 to 773 s each on 60 vCPUs (Intel Xeon).", "HSE06 single point in our DFT code, 4 runs (176 atoms): 333 to 357 s each on 32 vCPUs (AMD EPYC).", "HSE06 single point in our DFT code (2 atoms): 7 s on 16 vCPUs (AMD EPYC).", "HSE06 single point in our DFT code (6 atoms): 49 s on 16 vCPUs (AMD EPYC).", "r²SCAN single point in our DFT code, 3 runs (352 atoms): 368 to 397 s each on 32 vCPUs (AMD EPYC).", "r²SCAN band edges of a bulk crystal in our DFT code, 2 runs (2 atoms): 5 s each on 16 vCPUs (AMD EPYC).", "HSE06 band edges of a bulk crystal in our DFT code (2 atoms): 7 s on 16 vCPUs (AMD EPYC)."]}